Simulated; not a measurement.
{"formula": "Cr2NiPt6", "space_group": "Fmmm", "property": "orbital make-up of the electronic states", "method": {"name": "r²SCAN, with Löwdin's projections of the states", "program": "our DFT code", "known_error": "In our tests on 61 crystals, our DFT code and VASP agreed within 0.05 eV on a centre and 1 point on a share nine times in ten, but another choice of orbitals often changes a share by 10 to 60% of itself, and typically moves a centre by 0.1 eV, or by 0.3 for an early metal's d and 0.7 for a metal's p."}, "notes": ["Our DFT code projects the states on free atoms' orbitals, made orthogonal by Löwdin's method, and our own script averages over energy, so counts and shares are approximate.", "A shell's centre is the mean energy of the middle 80% of its filled states, over all its element's atoms, and its marks are the means around their 10% and 90% points. Its count includes its share of the bonds, so a formally empty shell has one too.", "Energies are from the Fermi level, and states are counted down to −12 eV, or −17 for Cr 3d. A shell may have gaps between its marks, so its centre is a mean and needn't be a level. Weight in a distant band can pull a mark far out, and the centre too.", "Densities of states are of both spins, and are converged to about 5%, except beside narrow peaks and in dips. Those at the Fermi level are averaged over about 0.1 eV, so beside a steep edge they take in its tail.", "The rest of the states lies in shells that aren't named, such as most elements' outer s, or in no orbital, as between the atoms. Most metals' empty p shells aren't projected on, so their neighbours' counts and shares take in part of that weight.", "These states are calculated without spin–orbit coupling, which would split Pt 5d.", "The remaining notes are on the crystal's structure and ground state.", "r²SCAN puts the magnetic metals Cr, Fe and Co too low in energy beside many of their compounds, so one that has been made can seem unstable, most of all where that element is among its competing phases.", "r²SCAN can give a metal moments that are too large, or that the real one lacks, and can choose the wrong order."], "structure": {"cell": {"a": 3.875, "b": 11.458, "c": 11.611}, "sites": [["Cr", "8i", 0, 0, 0.3341], ["Ni", "4a", 0, 0, 0], ["Pt", "8h", 0, 0.3422, 0], ["Pt", "16m", 0, 0.1574, 0.1665]], "relaxed_in": "r²SCAN", "starting_structure": "a calculated one from the Alexandria database"}, "values": {"filled_shells": {"Cr 3d": {"electrons_per_atom": 4.9, "centre_eV": -2.32, "lower_mark_eV": -5.2, "upper_mark_eV": -0.5}, "Ni 3d": {"electrons_per_atom": 8.7, "centre_eV": -2.18, "lower_mark_eV": -4.4, "upper_mark_eV": -0.7}, "Pt 5d": {"electrons_per_atom": 9.0, "centre_eV": -3.63, "lower_mark_eV": -6.1, "upper_mark_eV": -1.1}}, "states_at_the_fermi_level_per_eV_per_atom": 0.7, "mean_states_per_eV_per_atom_in_ranges_from_the_fermi_level": {"−1.5 to 0 eV": 1.19, "−0.3 to 0 eV": 0.77, "0 to 0.3 eV": 0.66, "0 to 1.5 eV": 0.57}, "shares_at_the_fermi_level_percent": {"Pt 5d": 49, "Cr 3d": 26, "Ni 3d": 16, "the rest": 9}, "states_at_the_fermi_level_per_eV_per_atom_of_its_element": {"Cr 3d": 0.8, "Ni 3d": 0.98, "Pt 5d": 0.52}}, "ground_state": {"method": "r²SCAN", "program": "our DFT code", "energy_above_hull_meV_per_atom": 3, "magnetic_order": "antiferromagnetic"}, "notes_on_the_results": {"notes": ["Within 1.5 eV of the Fermi level the density of states, per eV and atom and averaged over about 0.1 eV, is highest (1.70) at −1.30 eV. Within 1.5 eV of the Fermi level it is lowest (0.29) at +1.25 eV."]}, "run_times": {"this_property": ["Our DFT code, r²SCAN single point with density of states (18 atoms, 300 k-points, 1,944-point k-mesh for the density of states, spin-polarised): 3.4 min on 16 vCPUs (Intel Xeon)."]}}